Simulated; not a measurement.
{"formula": "NaNiPO4", "space_group": "Pnma", "property": "band gap", "method": {"name": "HSE06, without phonons or spin–orbit coupling", "program": "dft", "known_error": "In our tests on 44 magnetic insulators of 3d metals, HSE06 missed the measured gap, mostly an edge of absorption, by 0.7 eV on average, and was usually too wide."}, "notes": ["Excitations within a partly filled d shell can absorb light far below this gap.", "Coordinates of k are in the reciprocal axes of the conventional cell.", "The remaining notes are on the crystal's structure and ground state.", "r²SCAN+U can choose the wrong magnetic order, or give one to a crystal that really has none."], "values": {"band_gap_eV": 5.03, "gap_type": "indirect, but nearly direct", "valence_top_at": "zone-boundary point k = (0.5, 0, 0.5)", "conduction_bottom_at": "zone-boundary point k = (0, 0.5, 0)", "least_direct_gap_eV": 5.04, "least_direct_gap_at": "zone-boundary point k = (0, 0.5, 0)", "sizes_of_the_largest_moments_within_atomic_spheres_μB": {"Ni": 1.73}}, "structure": {"cell": {"a": 8.819, "b": 6.682, "c": 4.984}, "sites": [["Na", "4c", 0.1466, 0.25, 0.477], ["Ni", "4a", 0, 0, 0], ["P", "4c", 0.3225, 0.25, 0.9678], ["O", "4c", 0.1449, 0.25, 0.9535], ["O", "4c", 0.382, 0.25, 0.261], ["O", "8d", 0.1224, 0.5631, 0.3218]], "relaxed_in": "r²SCAN+U (U = 2.4 eV on Ni)", "starting_structure": "a calculated one from the Materials Cloud three-dimensional crystals database, as copied in the data set Massive Atomic Diversity"}, "ground_state": {"method": "r²SCAN+U", "program": "dft", "energy_above_hull_meV_per_atom": 0, "band_gap_eV": 3.78, "magnetic_order": "antiferromagnetic"}, "run_times": {"this_property": ["HSE06 single point with band energies (28 atoms, 24 k-points, bands at 5 k-points, spin-polarised): 1.7 min on 16 vCPUs (AMD EPYC)."]}}